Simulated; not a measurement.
{"formula": "Sc2FeZn3", "space_group": "R-3m", "property": "electric field gradients and quadrupole couplings", "method": {"name": "r²SCAN", "program": "dft", "known_error": "In our tests on 74 crystals, none a known magnet or with a U, 83 quadrupole couplings lay typically 10% from the measured ones, but small ones can be far off, and in four salts with nearly degenerate d orbitals Fe's Mössbauer splittings were mostly 1.6 to 3 times too large."}, "notes": ["The gradients are for atoms at rest. Vzz is the tensor's principal value of largest size. A coupling is the size of eQVzz/h, for the isotope's tabulated quadrupole moment Q (Stone, IAEA, INDC(NDS)-0833, 2021).", "The gradients are those of the magnetic state, whose order, uneven filling of the orbitals or slight distortion can give a site a gradient or an asymmetry that the structure's symmetry forbids. Where it makes a site's atoms differ, the largest is given. An NQR line leaves out the hyperfine field of that order, which would split it.", "The remaining notes are on the crystal's structure and ground state.", "r²SCAN puts the magnetic metals Cr, Fe and Co too low in energy beside many of their compounds, so one that has been made can seem unstable, most of all where that element is among its competing phases.", "r²SCAN can give a metal moments that are too large, or that the real one lacks, and can choose the wrong order."], "caution": "Some of these results are doubtful; see the notes after them.", "structure": {"cell": {"a": 5.152, "c": 12.692}, "sites": [["Sc", "6c", 0, 0, 0.3731], ["Fe", "3a", 0, 0, 0], ["Zn", "9d", 0.5, 0, 0.5]], "relaxed_in": "r²SCAN", "starting_structure": "a calculated one from the Alexandria database"}, "values": {"sites": {"Sc": {"Vzz_1e21_V_per_m2": 1.91, "asymmetry": 0.0, "Vzz_axis": "along c (towards a neighbouring Sc)", "isotope": "45Sc", "quadrupole_coupling_size_MHz": 10.2, "highest_NQR_line_MHz": 2.18}, "Fe": {"Vzz_1e21_V_per_m2": -2.66, "asymmetry": 0.0}, "Zn": {"Vzz_1e21_V_per_m2": -3.78, "asymmetry": 0.41, "isotope": "67Zn", "quadrupole_coupling_size_MHz": 11.2, "highest_NQR_line_MHz": 3.25}}}, "ground_state": {"method": "r²SCAN", "program": "dft", "energy_above_hull_meV_per_atom": 66, "magnetic_order": "ferromagnetic"}, "notes_on_the_results": {"notes": ["At Fe and Zn, a coarser mesh of k-points may change the gradient by up to a quarter, or by 0.04 × 10²¹ V/m² where it is small."]}, "run_times": {"this_property": ["r²SCAN single point with electric field gradients, 2 runs (6 atoms, spin-polarised): 28 s (2,000 k-points) and 87 s (16×16×16 k-mesh) on 16 vCPUs."]}}